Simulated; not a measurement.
{"formula": "K10Be4O9", "space_group": "P-1", "property": "spin–orbit splittings at the band edges", "method": {"name": "r²SCAN with spin–orbit coupling", "program": "dft", "known_error": "In our tests on 11 semiconductors with no atom heavier than tellurium, r²SCAN's split-off energies were typically 5% under the measured ones (in Carrier and Wei, arXiv:cond-mat/0403409), while its gaps are usually too narrow, and its spin splittings have had only one test against measurement (Sakano et al., arXiv:1205.3005)."}, "notes": ["The bands, and so the gap, were made self-consistent with spin–orbit coupling, with no atom moved.", "The crystal has an inversion, which with time reversal keeps every level twofold, so no band's spins are split.", "Coordinates of k are in the reciprocal axes of the conventional cell.", "The remaining notes are on the crystal's structure and ground state.", "The gap in r²SCAN is typically 20 to 30% too narrow, by our tests."], "structure": {"cell": {"a": 6.393, "b": 8.246, "c": 8.354, "alpha": 115.23, "beta": 108.17, "gamma": 91.96}, "sites": [["K", "2i", 0.0343, 0.0028, 0.3205], ["K", "2i", 0.0853, 0.4526, 0.8349], ["K", "2i", 0.2437, 0.4371, 0.5006], ["K", "2i", 0.3991, 0.2465, 0.0415], ["K", "2i", 0.4356, 0.8829, 0.63], ["Be", "2i", 0.1453, 0.8474, 0.9578], ["Be", "2i", 0.4341, 0.7146, 0.2408], ["O", "1a", 0, 0, 0], ["O", "2i", 0.1818, 0.7554, 0.7668], ["O", "2i", 0.2625, 0.7935, 0.1196], ["O", "2i", 0.3124, 0.196, 0.675], ["O", "2i", 0.3445, 0.5656, 0.2813]], "relaxed_in": "r²SCAN", "starting_structure": "a guess, made by putting other elements into another crystal's structure, and relaxing or resizing it with learned potentials"}, "values": {"r²SCAN_gap_without_the_coupling_eV": 3.12, "r²SCAN_gap_with_the_coupling_eV": 3.12, "valence_top_at": "zone-boundary point k = (0.5, 0.5, −0.5)", "conduction_bottom_at": "Γ", "valence_spin_splitting_meV": 0, "valence_spin_splitting_coefficient_α_eV_Å": 0, "conduction_spin_splitting_meV": 0, "conduction_spin_splitting_coefficient_α_eV_Å": 0}, "ground_state": {"method": "r²SCAN", "program": "dft", "energy_above_hull_meV_per_atom": 6, "magnetic_order": "none"}, "notes_on_the_results": {"notes": ["Without the coupling, neither edge is a threefold level that lies clear of the other bands, so no split-off energy is given."]}, "run_times": {"this_property": ["r²SCAN+SOC single point with band energies (23 atoms, 36 k-points, with a search for the band edges over many further k-points): 41 s on 16 vCPUs (Intel Xeon)."]}}